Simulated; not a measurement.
{"material": "Sn(100) on BaO-ended BaSnO₃(001) (cubic perovskite structure)", "family": "metal films on oxides and halides", "design": {"metal": "Sn(100)", "substrate": "BaSnO3(001):BaO"}, "interface": "Sn(100) on BaO-ended BaSnO₃(001) (cubic perovskite structure)", "metal_structure": "β-tin", "model": "A clean film on a clean face, at 0 K. It is strained to a common cell with at least six of its atoms to a layer, and never to a smaller one or a multiple of that, even where the two lattices match, so it usually meets the face at many different sites. The work of adhesion is the work to part them, or twice the metal's surface energy if that is less. The contact angle follows from it by the Young–Dupré equation.", "method": "r²SCAN+rVV10 with PAW at 450 eV, in the DFT code. The learned potential PET-MAD searched for the face's reconstruction and the film's placing, and DFT relaxed the lowest that it found, with the ceramic's lower half held and the film's outer layers rigid. There is no dipole correction. Each material's crystal and surface energy, and an insulator's band edges, were calculated once beforehand, and aren't among this design's timed runs.", "check_against_measurements": {"summary": "The work of adhesion was compared with published wetting, mostly read at second hand (Harding 1970, Ogino 1973, Li 1992, Gladkikh 2015, and others). Nearly all is of liquid drops, whose works were divided by 0.78, the median ratio of the liquids' measured tensions to the calculated surface energies. On 46 pairs, changes were 0.73 J/m² off, against 0.84 for predicting none, but changes of substrate alone were no better than predicting none, and Fe, Co and Ni on silica came out about 1 J/m² too low. So the least change is supported only for a change of metal. A single contact angle, fitted to all pairs, does better, at 0.60. Pairs that reacted in the laboratory were left out, though some are allowed here, such as Ti on MgO. The angle was not scored, and the height and the barrier are unchecked. Three pairs that were found later, on Y₂O₃ and BaTiO₃, were missed by 0.4 to 0.6 J/m², and leave those figures nearly as they are. Only 16 of the listed crystals were compared, so the rest are unchecked, as are films of Sb, Bi and compounds.", "properties": {"work of adhesion": {"bar": "missed, with an error in a change of 0.73 J/m² where at most 0.45 was allowed, and 73% of signs right where 80% were needed", "least_change_taken_as_resolved": "0.8 J/m²"}}, "failed": {"a work of adhesion's change between two substrates": "an error in a change of 0.68 J/m², against a bar of 0.45 and 0.60 for predicting no change"}}, "warnings": ["A barrier below about 1 eV may be no barrier at all, since r²SCAN's Fermi level stops near its own conduction edge, which lies up to 0.8 eV below HSE06's."], "caution": "Some of these results are doubtful; see the notes after them.", "work_of_adhesion_J_per_m2": 0.62, "work_to_part_J_per_m2": 0.62, "work_to_part_before_sides_relax_J_per_m2": 0.98, "work_to_part_by_PET_MAD_J_per_m2": 0.59, "given_back_as_sides_relax_J_per_m2": {"film": 0.23, "ceramic": 0.13}, "contact_angle_degrees": 87, "metal_surface_energy_J_per_m2": 0.59, "ceramic_surface_energy_mean_of_both_faces_J_per_m2": 1.4, "first_layer_above_highest_ceramic_atom_angstrom": 2.77, "first_layer_to_nearest_ceramic_atom": {"Sn–Ba": {"least_angstrom": 3.46, "mean_angstrom": 3.62, "film_atoms": 14, "film_atoms_near_the_least": 12, "near_means_within_angstrom": 0.35}, "Sn–O": {"least_angstrom": 2.21, "mean_angstrom": 3.2, "film_atoms": 14, "film_atoms_near_the_least": 6, "near_means_within_angstrom": 0.35}, "Sn–Sn": {"least_angstrom": 4.36, "mean_angstrom": 5.18, "film_atoms": 14, "film_atoms_near_the_least": 6, "near_means_within_angstrom": 0.35}}, "in_the_top_angstrom_of_a_cell_of_the_bare_face": "1 O and 1 Ba", "area_angstrom2": 135.7, "film_principal_strains": [0.0549, -0.0073], "angle_as_laid_between_film_shortest_in_plane_bond_and_face_shortest_repeat_degrees": 29.1, "k_mesh": [4, 1, 1], "electron_barrier_with_HSE06_edges_eV": -0.54, "ceramic_HSE06_gap_on_its_mesh_eV": 2.64, "barrier_range_over_the_middle_atoms_eV": 0.9, "barrier_definition": "The bulk's HSE06 conduction edge, lined up on the electrostatic potential at the slab's middle atoms, less the slab's r²SCAN+rVV10 Fermi level. The range is the span of those atoms' line-ups. That span is between single sites of a thin, relaxed slab, and isn't the mean's error. In 173 test designs the innermost atoms alone moved the mean by at most about 0.25 eV.", "bulk_HSE06_and_r2SCAN_edges_seconds_on_16_CPUs": 5, "structure_relaxed_by_PET_MAD": {"cell_angstrom": [[4.118, 4.118, 0.0], [-16.473, 16.473, 0.0], [0.0, 0.0, 28.852]], "elements": ["Ba", "Ba", "Ba", "Ba", "Ba", "Ba", "Ba", "Ba", "O", "O", "O", "O", "O", "O", "O", "O", "Sn", "Sn", "Sn", "Sn", "Sn", "Sn", "Sn", "Sn", "O", "O", "O", "O", "O", "O", "O", "O", "O", "O", "O", "O", "O", "O", "O", "O", "Ba", "Ba", "Ba", "Ba", "Ba", "Ba", "Ba", "Ba", "O", "O", "O", "O", "O", "O", "O", "O", "Sn", "Sn", "Sn", "Sn", "Sn", "Sn", "Sn", "Sn", "O", "O", "O", "O", "O", "O", "O", "O", "O", "O", "O", "O", "O", "O", "O", "O", "Sn", "Sn", "Sn", "Sn", "Sn", "Sn", "Sn", "Sn", "Sn", "Sn", "Sn", "Sn", "Sn", "Sn", "Sn", "Sn", "Sn", "Sn", "Sn", "Sn", "Sn", "Sn", "Sn", "Sn", "Sn", "Sn", "Sn", "Sn", "Sn", "Sn", "Sn", "Sn", "Sn", "Sn", "Sn", "Sn", "Sn", "Sn", "Sn", "Sn", "Sn", "Sn", "Sn", "Sn", "Sn", "Sn", "Sn", "Sn", "Sn", "Sn", "Sn", "Sn", "Sn", "Sn", "Sn", "Sn"], "positions_angstrom": [[-12.345, 12.351, 11.536], [-12.354, 16.478, 11.531], [-8.128, 8.132, 11.555], [-8.196, 12.32, 11.53], [-4.217, 4.207, 11.577], [-4.03, 8.144, 11.567], [-0.032, 0.037, 11.525], [-0.102, 4.224, 11.554], [-6.209, 14.451, 11.786], [-10.298, 14.42, 11.791], [-2.046, 10.287, 11.623], [-6.176, 10.301, 11.816], [2.066, 6.171, 11.822], [-2.061, 6.193, 11.629], [-10.295, 18.534, 11.789], [-14.38, 18.499, 11.787], [-10.28, 10.284, 9.6], [-10.288, 14.41, 9.597], [-6.169, 6.171, 9.587], [-6.158, 10.28, 9.595], [-2.073, 2.076, 9.594], [-2.064, 6.184, 9.589], [-14.417, 14.421, 9.595], [2.049, 2.073, 9.599], [-8.231, 14.415, 9.686], [-12.353, 14.413, 9.688], [-4.136, 10.306, 9.651], [-8.232, 10.301, 9.704], [0.023, 6.165, 9.652], [-4.116, 6.176, 9.594], [-12.355, 18.531, 9.684], [0.001, 2.053, 9.704], [-10.292, 12.353, 9.686], [-10.292, 16.475, 9.688], [-6.185, 8.257, 9.652], [-6.179, 12.354, 9.706], [-2.044, 4.098, 9.657], [-2.056, 8.236, 9.592], [-14.409, 16.477, 9.685], [2.068, 4.121, 9.703], [-12.355, 12.355, 7.528], [-12.355, 16.473, 7.528], [-8.237, 8.237, 7.528], [-8.237, 12.355, 7.528], [-4.118, 4.118, 7.528], [-4.118, 8.237, 7.528], [0.0, 0.0, 7.528], [-0.0, 4.118, 7.528], [-10.296, 10.296, 7.528], [-10.296, 14.414, 7.528], [-6.178, 6.178, 7.528], [-6.178, 10.296, 7.528], [-2.059, 2.059, 7.528], [-2.059, 6.178, 7.528], [-14.414, 14.414, 7.528], [2.059, 2.059, 7.528], [-6.177, 14.414, 5.517], [-10.296, 14.414, 5.517], [-2.059, 10.295, 5.517], [-6.177, 10.295, 5.517], [2.059, 6.177, 5.517], [-2.059, 6.177, 5.517], [-10.296, 18.532, 5.517], [-14.414, 18.532, 5.517], [-8.236, 14.414, 5.5], [-12.355, 14.414, 5.5], [-4.118, 10.296, 5.5], [-8.236, 10.296, 5.5], [0.0, 6.177, 5.5], [-4.118, 6.177, 5.5], [-12.355, 18.532, 5.5], [0.0, 2.059, 5.5], [-10.295, 12.354, 5.5], [-10.295, 16.473, 5.5], [-6.177, 8.236, 5.5], [-6.177, 12.354, 5.5], [-2.059, 4.118, 5.5], [-2.059, 8.236, 5.5], [-14.414, 16.473, 5.5], [2.06, 4.118, 5.5], [-8.129, 16.398, 15.012], [-10.333, 18.596, 13.993], [-12.577, 20.862, 14.962], [-14.584, 22.836, 14.003], [-17.709, 26.027, 14.942], [-19.922, 28.187, 15.036], [-22.585, 30.846, 13.962], [-10.222, 14.366, 14.007], [-12.378, 16.532, 15.0], [-14.422, 18.572, 13.964], [-17.027, 21.168, 15.046], [-19.17, 23.37, 14.857], [-22.42, 26.565, 14.002], [-24.394, 28.543, 14.967], [-8.794, 12.963, 17.612], [-10.95, 15.121, 17.519], [-13.47, 17.637, 17.572], [-15.637, 19.808, 17.438], [-18.161, 22.323, 17.61], [-20.456, 24.621, 17.462], [-22.697, 26.861, 17.514], [-6.984, 15.272, 17.568], [-9.501, 17.792, 17.518], [-11.664, 19.95, 17.602], [-14.212, 22.502, 17.524], [-16.447, 24.728, 17.49], [-18.784, 27.067, 17.618], [-21.29, 29.574, 17.431], [-7.723, 16.011, 20.419], [-10.077, 18.365, 20.419], [-12.43, 20.718, 20.419], [-14.783, 23.071, 20.419], [-17.137, 25.425, 20.419], [-19.49, 27.778, 20.419], [-21.843, 30.131, 20.419], [-10.371, 14.541, 20.419], [-12.724, 16.894, 20.419], [-15.077, 19.247, 20.419], [-17.431, 21.6, 20.419], [-19.784, 23.954, 20.419], [-22.137, 26.307, 20.419], [-24.491, 28.66, 20.419], [-8.606, 12.776, 23.352], [-10.959, 15.129, 23.352], [-13.312, 17.482, 23.352], [-15.666, 19.836, 23.352], [-18.019, 22.189, 23.352], [-20.372, 24.542, 23.352], [-22.726, 26.895, 23.352], [-7.135, 15.423, 23.352], [-9.488, 17.776, 23.352], [-11.842, 20.13, 23.352], [-14.195, 22.483, 23.352], [-16.548, 24.836, 23.352], [-18.902, 27.19, 23.352], [-21.255, 29.543, 23.352]]}, "structure_relaxed_by_DFT": {"cell_angstrom": [[4.118, 4.118, 0.0], [-16.473, 16.473, 0.0], [0.0, 0.0, 28.852]], "elements": ["Ba", "Ba", "Ba", "Ba", "Ba", "Ba", "Ba", "Ba", "O", "O", "O", "O", "O", "O", "O", "O", "Sn", "Sn", "Sn", "Sn", "Sn", "Sn", "Sn", "Sn", "O", "O", "O", "O", "O", "O", "O", "O", "O", "O", "O", "O", "O", "O", "O", "O", "Ba", "Ba", "Ba", "Ba", "Ba", "Ba", "Ba", "Ba", "O", "O", "O", "O", "O", "O", "O", "O", "Sn", "Sn", "Sn", "Sn", "Sn", "Sn", "Sn", "Sn", "O", "O", "O", "O", "O", "O", "O", "O", "O", "O", "O", "O", "O", "O", "O", "O", "Sn", "Sn", "Sn", "Sn", "Sn", "Sn", "Sn", "Sn", "Sn", "Sn", "Sn", "Sn", "Sn", "Sn", "Sn", "Sn", "Sn", "Sn", "Sn", "Sn", "Sn", "Sn", "Sn", "Sn", "Sn", "Sn", "Sn", "Sn", "Sn", "Sn", "Sn", "Sn", "Sn", "Sn", "Sn", "Sn", "Sn", "Sn", "Sn", "Sn", "Sn", "Sn", "Sn", "Sn", "Sn", "Sn", "Sn", "Sn", "Sn", "Sn", "Sn", "Sn", "Sn", "Sn", "Sn", "Sn"], "positions_angstrom": [[-12.341, 12.345, 11.538], [-12.359, 16.482, 11.536], [-8.129, 8.132, 11.547], [-8.188, 12.311, 11.539], [-4.202, 4.203, 11.567], [-4.039, 8.157, 11.563], [-0.041, 0.046, 11.538], [-0.101, 4.222, 11.546], [-6.182, 14.423, 11.758], [-10.301, 14.423, 11.755], [-2.048, 10.286, 11.593], [-6.168, 10.289, 11.729], [2.059, 6.18, 11.731], [-2.069, 6.189, 11.6], [-10.285, 18.527, 11.763], [-14.404, 18.526, 11.758], [-10.279, 10.281, 9.606], [-10.288, 14.409, 9.61], [-6.17, 6.171, 9.577], [-6.16, 10.28, 9.607], [-2.074, 2.076, 9.606], [-2.065, 6.184, 9.579], [-14.417, 14.42, 9.608], [2.046, 2.074, 9.607], [-8.228, 14.415, 9.668], [-12.354, 14.415, 9.662], [-4.129, 10.304, 9.608], [-8.234, 10.302, 9.666], [0.013, 6.17, 9.613], [-4.117, 6.176, 9.564], [-12.358, 18.534, 9.669], [0.0, 2.054, 9.666], [-10.293, 12.349, 9.668], [-10.294, 16.475, 9.662], [-6.184, 8.249, 9.608], [-6.181, 12.354, 9.666], [-2.05, 4.107, 9.613], [-2.058, 8.236, 9.564], [-14.412, 16.479, 9.669], [2.067, 4.12, 9.666], [-12.355, 12.355, 7.528], [-12.355, 16.473, 7.528], [-8.237, 8.237, 7.528], [-8.237, 12.355, 7.528], [-4.118, 4.118, 7.528], [-4.118, 8.237, 7.528], [0.0, 0.0, 7.528], [0.0, 4.118, 7.528], [-10.296, 10.296, 7.528], [-10.296, 14.414, 7.528], [-6.178, 6.178, 7.528], [-6.178, 10.296, 7.528], [-2.059, 2.059, 7.528], [-2.059, 6.178, 7.528], [-14.414, 14.414, 7.528], [2.059, 2.059, 7.528], [-6.177, 14.414, 5.517], [-10.296, 14.414, 5.517], [-2.059, 10.295, 5.517], [-6.177, 10.295, 5.517], [2.059, 6.177, 5.517], [-2.059, 6.177, 5.517], [-10.296, 18.532, 5.517], [-14.414, 18.532, 5.517], [-8.236, 14.414, 5.5], [-12.355, 14.414, 5.5], [-4.118, 10.296, 5.5], [-8.236, 10.296, 5.5], [0.0, 6.177, 5.5], [-4.118, 6.177, 5.5], [-12.355, 18.532, 5.5], [0.0, 2.059, 5.5], [-10.295, 12.354, 5.5], [-10.295, 16.473, 5.5], [-6.177, 8.236, 5.5], [-6.177, 12.354, 5.5], [-2.059, 4.118, 5.5], [-2.059, 8.236, 5.5], [-14.414, 16.473, 5.5], [2.06, 4.118, 5.5], [-8.103, 16.361, 15.001], [-10.312, 18.565, 14.024], [-12.68, 20.94, 14.976], [-14.669, 22.92, 13.999], [-17.692, 25.972, 14.838], [-19.878, 28.135, 14.966], [-22.554, 30.805, 13.963], [-10.26, 14.395, 14.033], [-12.428, 16.569, 14.996], [-14.472, 18.607, 13.965], [-17.087, 21.223, 14.984], [-19.226, 23.387, 14.758], [-22.35, 26.484, 14.006], [-24.319, 28.458, 14.974], [-8.897, 13.054, 17.519], [-11.028, 15.183, 17.369], [-13.592, 17.749, 17.491], [-15.766, 19.922, 17.408], [-18.258, 22.418, 17.567], [-20.499, 24.662, 17.292], [-22.724, 26.882, 17.299], [-6.894, 15.169, 17.482], [-9.449, 17.723, 17.389], [-11.579, 19.853, 17.507], [-14.221, 22.496, 17.303], [-16.427, 24.705, 17.313], [-18.71, 26.992, 17.567], [-21.186, 29.461, 17.391], [-7.729, 16.011, 20.294], [-10.082, 18.364, 20.294], [-12.436, 20.718, 20.294], [-14.789, 23.071, 20.294], [-17.142, 25.424, 20.294], [-19.496, 27.778, 20.294], [-21.849, 30.131, 20.294], [-10.376, 14.54, 20.294], [-12.73, 16.894, 20.294], [-15.083, 19.247, 20.294], [-17.436, 21.6, 20.294], [-19.79, 23.954, 20.294], [-22.143, 26.307, 20.294], [-24.496, 28.66, 20.294], [-8.612, 12.775, 23.228], [-10.965, 15.129, 23.228], [-13.318, 17.482, 23.228], [-15.671, 19.835, 23.228], [-18.025, 22.189, 23.228], [-20.378, 24.542, 23.228], [-22.731, 26.895, 23.228], [-7.141, 15.423, 23.228], [-9.494, 17.776, 23.228], [-11.847, 20.13, 23.228], [-14.201, 22.483, 23.228], [-16.554, 24.836, 23.228], [-18.907, 27.189, 23.228], [-21.26, 29.543, 23.228]]}, "notes_on_the_results": {"known_limit": "The size of a negative barrier is unsure. Such a value says only that this method finds no barrier, with r²SCAN+rVV10's Fermi level above even HSE06's bulk conduction edge. On this face the value doesn't converge with the slab's thickness, as the ceramic's edge slopes right through the slab, perhaps because the film charges its tin-ended far face. ", "warnings": ["The first layer's atoms have moved sideways against one another by 0.6 Å in rms, so that layer has turned or rearranged under the rest of the film, and the results are for that structure. In PET-MAD this placing takes 0.59 J/m² to part, against a median of 0.54 for all 16."]}, "run_times": ["search of a film's placings with PET-MAD (136 atoms): 129 s on 16 vCPUs (AMD EPYC).", "r²SCAN+rVV10 relaxation of a slab, 5 runs (56 to 136 atoms): 54 to 602 s each on 16 vCPUs (AMD EPYC).", "r²SCAN+rVV10 levels of a slab (136 atoms): 67 s on 16 vCPUs (AMD EPYC)."]}